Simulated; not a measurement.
{"material": "amorphous La₂O₃", "defect": "interstitial Al", "method": "These results are calculated by density functional theory, in the hybrid HSE06 unless a key names another functional. The film is modelled by 6 periodic cells, with no surface, which were chosen from 9 for a low energy and a wide gap. First the learned potential PET-MAD-S 1.6 quenched them from the melt at about 400 K/ps, with springs to keep hot anions from pairing. r²SCAN then aged each by keeping whichever of over 100 local disturbances lowered it, and r²SCAN+rVV10 relaxed it to zero stress. Plain r²SCAN then relaxed its atoms once more. Each site is a random hollow of a cell. The film only relaxes about the defect, and isn't melted or annealed with it, so an impurity that was there during growth may be bonded otherwise. The search can move the defect by a bond or more, and to another place at each charge. Our plane-wave PAW DFT code relaxed each charge at fixed volume and spin, first in r²SCAN (500 eV) from distorted starts and from the neighbouring charges' structures, and then in HSE06 (450 eV) from the best of those, at Γ. Spin–orbit coupling and zero-point motion are left out. Charged cells have Kumagai and Oba's correction, and vertical levels that of Gake et al., both in our own code, with the film's dielectric constants from perturbation theory in r²SCAN, at Γ in one to three of its cells.", "known_error": "In our tests, mostly on vacancies, H and main-group guests in oxides and nitrides, a site's thermodynamic level in HSE06 moved by 0.05 eV in VASP at the same structures (root mean square), by 0.2 in a cell four times as large, and by 0.2 with 60% more starts, which moved a mean of six sites by 0.1. Most hardly moved, and a few by 1 eV or more. Those starts moved HSE06's vertical levels by 0.4 eV, and formation energies in both HSE06 and r²SCAN by 0.2, apart from two sites in Si₃N₄. Where we compared them, HSE06's gaps of such cells lay from about 1.5 eV under measured ones (SiO₂ and AlN) to about 1 over (Nb₂O₅), so whether a level near an edge is in a real film's gap isn't settled.", "check_against_measurements": "In HSE06, eleven vertical levels in amorphous oxides were 0.9 eV from measured absorption, photoemission and detrapping energies (root mean square), which misses our bar of 0.6, though an absorption also has the attraction that these leave out. The error in a change was 1.2 eV, against 2.1 for predicting none. HSE06's thermodynamic levels in two silicate glasses failed against redox potentials in melts: under 80% of pairs were in order, and changes were worse than predicting none. A melt compensates each charge and these cells don't, and the errors follow the defect's charge, by about 1 eV for each unit.", "definitions": "A level is the Fermi level at which two relaxed charges are equal in energy, whatever barrier lies between them. A vertical level keeps the atoms of its first charge, and has no attraction between electron and hole. Each method's edges are its own highest filled and lowest empty levels of the same cell with nothing added. They can be tail states, and they and the film's own traps can lie on the miscoordinated atoms that a fast quench leaves. U is the level at which a charge gains an electron less that at which it loses one. It is given only at sites where every carrier is on or beside the defect, and the spin on the Al changes in both steps with no bond between anions made or broken, so its mean needn't be the difference of the mean levels. A carrier counts as spread if under about half of it lies in a sphere of 15 atoms' volume. So small a cell can't hold a shallow, hydrogen-like state. A state with no unpaired electron is spin-restricted. Each method has its own state of each charge, which is the lowest that it found, except that one with a spread carrier has to be 0.7 eV lower to count, and one with a carrier trapped elsewhere 0.5 eV. Charges that weren't tried can be lower, as the film itself can trap further carriers. A bond is any contact within 0.45 Å of the covalent radii's sum that no third atom bridges at over 80°. Formation energies have the Fermi level at the method's own valence edge, and exchange atoms with fcc Al. They leave out what the glass itself gained, where undoing the defect shows a gain. If the Al held all the change, its formal valence would be the charge. An atom's spin or share is that in its Voronoi cell.", "charges_tried": ["+3", "+2", "+1"], "site": "1 of 6", "place_angstrom": [2.02, 11.38, 7.38], "the_host_cells_atoms_by_number_of_bonds_in_r2scan": {"La": {"5": 2, "6": 22, "7": 17, "8": 1}, "O": {"3": 2, "4": 44, "5": 15, "6": 2}}, "structure_before_relaxing_made_from_the_r2scan_host": {"lattice_angstrom": [[12.027, 0.23, 0.23], [0.225, 12.414, -0.317], [0.245, -0.328, 12.133]], "positions_angstrom": {"La1": [8.21, 11.82, 6.51], "La2": [6.06, 0.1, 10.28], "La3": [2.31, 11.12, 9.7], "La4": [4.23, 10.18, 3.52], "La5": [5.82, 3.58, 11.82], "La6": [10.24, 11.91, 10.28], "La7": [8.06, 4.83, 2.61], "La8": [2.68, 5.59, 10.48], "La9": [1.64, 2.22, 10.28], "La10": [10.46, 7.85, 5.32], "La11": [8.44, 8.94, 8.68], "La12": [3.69, 0.41, 1.14], "La13": [8.68, 6.9, 11.78], "La14": [6.08, 7.59, 5.55], "La15": [1.89, 1.33, 4.78], "La16": [4.69, 2.47, 7.89], "La17": [1.86, 6.72, 3.96], "La18": [10.92, 2.04, 8.06], "La19": [7.89, 3.05, 5.91], "La20": [10.48, 9.98, 0.78], "La21": [12.02, 8.44, 9.94], "La22": [5.65, 0.74, 4.33], "La23": [10.21, 0.74, 4.25], "La24": [6.44, 10.21, 0.36], "La25": [6.69, 5.4, 8.74], "La26": [4.8, 11.11, 6.89], "La27": [12.77, 10.44, 3.64], "La28": [10.15, 3.08, 11.61], "La29": [5.02, 7.0, 1.94], "La30": [11.16, 4.2, 4.68], "La31": [8.05, 9.98, 3.64], "La32": [2.45, 8.18, 7.1], "La33": [12.13, 0.87, 1.32], "La34": [2.09, 3.74, 1.67], "La35": [11.43, 6.48, 1.63], "La36": [10.75, 5.68, 8.29], "La37": [7.64, 1.15, 1.41], "La38": [1.79, 4.49, 6.97], "La39": [4.96, 8.41, 9.93], "La40": [-0.36, 10.62, 6.63], "La41": [4.68, 4.27, 4.52], "La42": [2.13, 8.89, 0.52], "O43": [6.67, 15.31, 3.55], "O44": [10.18, 0.83, 12.66], "O45": [6.18, 3.08, 9.66], "O46": [8.02, 11.68, 11.45], "O47": [12.71, 5.19, 3.24], "O48": [3.74, 9.72, 8.36], "O49": [10.08, 10.51, 5.04], "O50": [8.19, 8.41, 5.53], "O51": [3.61, -0.27, 5.23], "O52": [4.93, 5.98, 10.16], "O53": [11.24, 11.61, 2.31], "O54": [4.13, 9.05, 5.65], "O55": [0.99, 9.72, 8.24], "O56": [7.79, 3.27, 0.75], "O57": [0.81, 8.76, 5.38], "O58": [8.37, 9.17, 1.33], "O59": [9.26, 3.05, 3.93], "O60": [9.66, 4.15, 6.99], "O61": [2.84, 3.67, 8.86], "O62": [6.36, 1.2, 6.61], "O63": [0.34, 0.31, 9.21], "O64": [3.15, 6.08, 5.79], "O65": [12.26, -0.14, 5.5], "O66": [0.18, 1.83, 3.12], "O67": [6.65, 5.93, 0.74], "O68": [6.82, 10.91, 8.23], "O69": [5.76, 1.3, 12.34], "O70": [12.46, 2.97, 6.36], "O71": [11.65, 3.73, 9.54], "O72": [9.92, 6.11, 3.69], "O73": [10.47, 8.05, 7.76], "O74": [12.19, 3.25, 0.33], "O75": [6.25, 5.93, 3.83], "O76": [5.4, -0.7, 2.39], "O77": [9.75, 11.13, 8.1], "O78": [3.37, 2.08, 2.91], "O79": [2.57, 8.07, 10.4], "O80": [2.37, 11.26, 1.96], "O81": [3.37, 2.91, 5.96], "O82": [1.17, 6.3, 8.57], "O83": [11.95, 6.03, 6.03], "O84": [6.0, 8.74, 3.21], "O85": [3.52, 5.35, 2.78], "O86": [7.18, 8.46, 10.69], "O87": [1.92, 6.2, 12.65], "O88": [3.96, 0.41, 8.9], "O89": [8.23, 12.45, 3.33], "O90": [9.57, 5.42, 0.74], "O91": [2.79, 8.46, 2.81], "O92": [9.47, 1.61, 9.86], "O93": [2.41, 12.83, 11.41], "O94": [6.44, 10.93, 5.06], "O95": [6.06, 4.38, 6.74], "O96": [6.32, 7.57, 7.95], "O97": [8.83, 6.16, 9.56], "O98": [11.71, 8.67, 2.54], "O99": [3.4, 3.55, 11.76], "O100": [4.47, 8.76, 0.38], "O101": [9.95, 9.49, 10.46], "O102": [0.57, 10.22, 11.31], "O103": [11.13, 7.52, 11.95], "O104": [4.73, -1.43, 11.38], "O105": [9.4, 1.2, 6.42], "Al106": [2.02, 11.38, 7.38]}}, "gap_in_hse06_ev": 4.92, "gap_in_r2scan_ev": 3.86, "levels": [{"charges": "+3/+2", "above_valence_edge_in_hse06_ev": 4.12, "below_conduction_edge_in_hse06_ev": 0.8, "above_valence_edge_in_r2scan_ev": 3.3, "notes_on_hse06": ["Here a carrier lies mainly on the film's atoms beyond the defect's first neighbours at charge +2, in a trap that the film has anyway or that the defect made."]}, {"charges": "+2/+1", "above_valence_edge_in_hse06_ev": 4.16, "below_conduction_edge_in_hse06_ev": 0.76, "above_valence_edge_in_r2scan_ev": 3.4, "notes_on_hse06": ["Here a carrier lies mainly on the film's atoms beyond the defect's first neighbours at charge +2, in a trap that the film has anyway or that the defect made."]}], "vertical_levels": [{"from_charge": "+1", "to_charge": "+2", "above_valence_edge_in_hse06_ev": 2.39, "below_conduction_edge_in_hse06_ev": 2.53}], "states_in_hse06": [{"charge": "+3", "unpaired_electrons": 0, "lowest_of_the_charges_tried_at_fermi_levels": "below 4.12 eV", "formation_energy_in_r2scan_ev": -8.1, "correction_included_in_hse06_ev": 0.65, "bonds_of_the_added_Al": "O at 1.75, O at 1.77, O at 1.78, O at 1.83 Å", "unpaired_electrons_tried_in_either_method": [0], "starts": {"HSE06": 1, "r²SCAN": 9}, "largest_force_ev_per_angstrom": 0.026, "relaxed_positions_of_atoms_that_moved_over_0.15_angstrom": {"La1": [7.97, 12.45, 6.98], "La2": [6.39, 0.61, 10.53], "La3": [2.86, 10.78, 10.19], "La5": [5.77, 3.8, 11.78], "La6": [10.1, 11.92, 10.18], "La7": [8.05, 4.83, 2.44], "La8": [2.69, 5.39, 10.29], "La9": [1.61, 2.02, 10.22], "La10": [10.44, 7.5, 5.1], "La11": [8.52, 8.65, 8.65], "La12": [3.73, 0.61, 1.26], "La14": [6.08, 7.43, 5.63], "La16": [4.77, 2.5, 7.75], "La18": [10.67, 2.17, 7.93], "La19": [7.86, 3.36, 5.61], "La21": [12.17, 8.49, 10.03], "La23": [10.03, 0.6, 4.22], "La24": [6.43, 10.37, 0.32], "La25": [7.01, 5.13, 8.65], "La26": [4.6, 11.11, 6.94], "La29": [5.18, 7.14, 2.07], "La30": [11.21, 3.98, 4.44], "La31": [8.0, 9.98, 3.86], "La34": [2.14, 3.94, 1.49], "La37": [7.74, 1.39, 1.5], "La38": [1.73, 4.39, 6.87], "La39": [5.12, 7.98, 9.99], "La40": [-0.83, 10.03, 6.61], "La41": [4.63, 4.1, 4.29], "La42": [2.12, 8.52, 0.5], "O43": [6.65, 15.26, 3.17], "O44": [10.27, 0.91, 12.5], "O46": [8.08, 11.8, 11.58], "O48": [4.01, 9.5, 8.51], "O49": [10.29, 10.57, 4.75], "O50": [8.28, 8.23, 5.54], "O51": [3.73, -0.21, 5.3], "O52": [5.05, 5.68, 10.18], "O55": [1.05, 10.12, 8.24], "O56": [7.84, 3.37, 0.47], "O57": [0.73, 8.53, 5.34], "O59": [9.25, 2.93, 3.59], "O60": [9.14, 4.23, 7.42], "O61": [2.73, 3.47, 8.75], "O62": [6.42, 1.74, 6.23], "O63": [-0.14, 0.37, 9.09], "O64": [3.01, 6.15, 5.85], "O65": [12.51, -0.27, 6.6], "O66": [0.02, 1.64, 3.3], "O68": [5.89, 12.65, 8.09], "O69": [5.75, 1.53, 12.56], "O70": [12.3, 2.92, 6.34], "O71": [11.49, 3.65, 9.58], "O72": [9.9, 5.92, 3.56], "O73": [10.65, 8.09, 7.8], "O76": [5.21, -0.77, 2.44], "O77": [9.27, 10.8, 8.02], "O78": [3.22, 2.31, 2.93], "O79": [2.67, 7.85, 10.32], "O80": [2.26, 11.68, 2.58], "O83": [11.64, 5.78, 6.04], "O84": [5.98, 8.75, 3.52], "O85": [3.6, 5.49, 2.69], "O87": [1.89, 5.9, 12.5], "O88": [2.57, -0.03, 8.64], "O89": [8.18, 12.36, 3.16], "O91": [2.69, 8.58, 2.82], "O92": [8.74, 1.07, 9.32], "O94": [6.62, 11.15, 5.42], "O96": [6.51, 7.38, 8.0], "O97": [8.93, 6.36, 9.59], "O99": [3.37, 3.43, 11.58], "O101": [10.19, 9.62, 10.5], "O102": [0.95, 9.83, 11.54], "O104": [4.78, -1.12, 11.47], "O105": [9.27, 1.45, 6.22], "Al106": [1.22, 11.88, 7.75]}}, {"charge": "+2", "unpaired_electrons": 1, "carriers": "some trapped elsewhere in the film", "lowest_of_the_charges_tried_at_fermi_levels": "above 4.12 eV and below 4.16 eV", "formation_energy_in_r2scan_ev": -4.79, "correction_included_in_hse06_ev": 0.42, "bonds_of_the_added_Al": "O at 1.75, O at 1.77, O at 1.78, O at 1.82 Å", "atoms_with_most_spin": [{"atom": "La11", "spin": 0.18, "from_the_added_atom_angstrom": 5.8, "bonds": "O at 2.41, O at 2.41, O at 2.42, O at 2.48, O at 2.61, O at 2.62 Å"}, {"atom": "La26", "spin": 0.15, "from_the_added_atom_angstrom": 3.7, "bonds": "O at 2.30, O at 2.32, O at 2.38, O at 2.50, O at 2.59, O at 2.70 Å"}, {"atom": "La1", "spin": 0.11, "from_the_added_atom_angstrom": 5.4, "bonds": "O at 2.35, O at 2.37, O at 2.45, O at 2.45, O at 2.45, O at 2.45 Å"}], "other_minima": [{"uncorrected_energy_over_this_in_hse06_ev": 0.25, "unpaired_electrons": 1}, {"uncorrected_energy_over_this_in_hse06_ev": 0.76, "unpaired_electrons": 1, "carriers": "on or beside the defect"}], "unpaired_electrons_tried_in_either_method": [1], "starts": {"HSE06": 3, "r²SCAN": 20}, "largest_force_ev_per_angstrom": 0.035, "relaxed_positions_of_atoms_that_moved_over_0.15_angstrom": {"La1": [7.92, 12.45, 7.1], "La2": [6.3, 0.52, 10.54], "La3": [2.8, 10.79, 10.24], "La4": [4.14, 10.23, 3.67], "La5": [5.79, 3.79, 11.78], "La6": [10.07, 11.93, 10.2], "La7": [8.05, 4.83, 2.45], "La8": [2.71, 5.42, 10.3], "La9": [1.61, 2.04, 10.24], "La10": [10.44, 7.52, 5.09], "La11": [8.49, 8.76, 8.69], "La12": [3.71, 0.58, 1.32], "La14": [6.1, 7.42, 5.66], "La16": [4.77, 2.58, 7.77], "La18": [10.68, 2.16, 7.93], "La19": [7.88, 3.36, 5.62], "La21": [12.15, 8.5, 10.02], "La22": [5.78, 0.67, 4.37], "La23": [10.02, 0.59, 4.25], "La25": [7.02, 5.18, 8.66], "La26": [4.67, 11.08, 7.06], "La29": [5.18, 7.14, 2.07], "La30": [11.23, 3.99, 4.45], "La31": [8.0, 9.99, 3.87], "La33": [12.1, 0.97, 1.43], "La34": [2.16, 3.93, 1.49], "La37": [7.71, 1.38, 1.51], "La39": [5.13, 8.05, 9.98], "La40": [-0.81, 10.04, 6.58], "La41": [4.65, 4.1, 4.29], "La42": [2.13, 8.52, 0.51], "O43": [6.66, 15.26, 3.17], "O44": [10.24, 0.93, 12.52], "O46": [8.05, 11.8, 11.63], "O48": [3.89, 9.51, 8.54], "O49": [10.33, 10.51, 4.69], "O50": [8.29, 8.23, 5.52], "O51": [3.74, -0.22, 5.38], "O52": [5.04, 5.73, 10.16], "O55": [0.98, 10.15, 8.29], "O56": [7.83, 3.38, 0.49], "O57": [0.8, 8.55, 5.33], "O59": [9.26, 2.93, 3.63], "O60": [9.18, 4.23, 7.4], "O61": [2.71, 3.5, 8.76], "O62": [6.43, 1.78, 6.25], "O63": [-0.16, 0.42, 9.18], "O64": [3.01, 6.16, 5.85], "O65": [12.47, -0.2, 6.68], "O66": [0.03, 1.64, 3.34], "O68": [5.73, 12.87, 8.1], "O69": [5.73, 1.51, 12.57], "O70": [12.3, 2.94, 6.35], "O71": [11.47, 3.68, 9.57], "O72": [9.92, 5.93, 3.55], "O73": [10.63, 8.12, 7.81], "O76": [5.23, -0.79, 2.49], "O77": [9.41, 10.89, 8.01], "O78": [3.23, 2.3, 2.95], "O79": [2.65, 7.86, 10.35], "O80": [2.3, 11.67, 2.63], "O83": [11.66, 5.81, 6.03], "O84": [5.99, 8.75, 3.53], "O85": [3.61, 5.48, 2.7], "O87": [1.92, 5.9, 12.53], "O88": [2.52, -0.02, 8.74], "O89": [8.2, 12.37, 3.15], "O92": [8.72, 1.11, 9.37], "O94": [6.66, 11.2, 5.41], "O95": [6.04, 4.54, 6.69], "O96": [6.52, 7.39, 8.02], "O97": [8.93, 6.36, 9.6], "O98": [11.86, 8.55, 2.48], "O99": [3.38, 3.44, 11.57], "O101": [10.14, 9.61, 10.53], "O102": [0.92, 9.84, 11.56], "O104": [4.73, -1.14, 11.52], "O105": [9.25, 1.4, 6.26], "Al106": [1.18, 11.9, 7.82]}}, {"charge": "+1", "unpaired_electrons": 0, "carriers": "on or beside the defect", "lowest_of_the_charges_tried_at_fermi_levels": "above 4.16 eV", "formation_energy_in_r2scan_ev": -1.4, "correction_included_in_hse06_ev": 0.11, "bonds_of_the_added_Al": "O at 1.83, O at 1.83, O at 2.00, La at 3.34 Å", "other_minima": [{"uncorrected_energy_over_this_in_hse06_ev": 0.02, "unpaired_electrons": 2, "carriers": "some away from the defect"}], "unpaired_electrons_tried_in_either_method": [0, 2], "starts": {"HSE06": 3, "r²SCAN": 35}, "largest_force_ev_per_angstrom": 0.033, "relaxed_positions_of_atoms_that_moved_over_0.15_angstrom": {"La1": [8.07, 11.97, 6.65], "La3": [2.56, 11.03, 9.88], "La10": [10.44, 7.53, 4.96], "La23": [10.06, 0.65, 4.32], "La30": [11.2, 4.03, 4.6], "La40": [-0.88, 9.95, 6.56], "O49": [9.75, 10.89, 5.06], "O50": [8.3, 8.32, 5.3], "O51": [3.7, -0.22, 5.05], "O55": [0.88, 10.11, 8.1], "O57": [0.76, 8.58, 5.3], "O62": [6.28, 1.34, 6.56], "O63": [0.51, 0.41, 8.93], "O65": [12.27, -0.35, 6.23], "O66": [0.08, 1.59, 3.33], "O72": [9.92, 5.89, 3.55], "O77": [9.59, 11.07, 8.18], "O78": [3.22, 2.09, 2.86], "O83": [11.82, 5.92, 5.97], "O88": [4.16, 0.54, 9.04], "O89": [8.18, 12.5, 3.14], "O91": [2.63, 8.55, 2.88], "O98": [11.57, 8.53, 2.8], "O105": [9.27, 1.33, 6.42], "Al106": [1.43, 11.82, 7.24]}}]}